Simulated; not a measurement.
{"formula": "C17H12BrNO", "space_group": "P-1", "property": "orbital make-up of the electronic states", "method": {"name": "r²SCAN+rVV10, with Löwdin's projections of the states", "program": "our DFT code", "known_error": "In our tests on 61 crystals, our DFT code and VASP agreed within 0.05 eV on a centre and 1 point on a share nine times in ten, but another choice of orbitals often changes a share by 10 to 60% of itself, and typically moves a centre by 0.1 eV, or by 0.3 for an early metal's d and 0.7 for a metal's p."}, "notes": ["Our DFT code projects the states on free atoms' orbitals, made orthogonal by Löwdin's method, and our own script averages over energy, so counts and shares are approximate.", "A shell's centre is the mean energy of the middle 80% of its filled states, over all its element's atoms, and its marks are the means around their 10% and 90% points. Its count includes its share of the bonds, so a formally empty shell has one too.", "Energies are from the valence-band top, and states are counted down to −12 eV. A shell may have gaps between its marks, so its centre is a mean and needn't be a level. Weight in a distant band can pull a mark far out, and the centre too.", "The shares of the highest filled and the lowest empty state are means over any states that are degenerate with them. Those within 0.3 eV can differ, since a flatter band nearby can outweigh that state.", "The rest of the states lies in shells that aren't named, such as most elements' outer s, or in no orbital, as between the atoms.", "These states are calculated without spin–orbit coupling, which would split Br 4p.", "The remaining notes are on the crystal's structure and ground state.", "In a crystal of molecules, the gap in r²SCAN+rVV10 was typically 35 to 45% narrower than by G₀W₀ in our tests."], "caution": "Some of these results are doubtful; see the notes after them.", "values": {"filled_shells": {"C 2p": {"electrons_per_atom": 2.8, "centre_eV": -4.9, "lower_mark_eV": -9.6, "upper_mark_eV": -1.1}, "H 1s": {"electrons_per_atom": 0.7, "centre_eV": -6.05, "lower_mark_eV": -10.1, "upper_mark_eV": -3.2}, "O 2p": {"electrons_per_atom": 4.7, "centre_eV": -3.29, "lower_mark_eV": -6.7, "upper_mark_eV": -0.9}, "N 2p": {"electrons_per_atom": 3.7, "centre_eV": -6.17, "lower_mark_eV": -10.7, "upper_mark_eV": -1.0}, "Br 4p": {"electrons_per_atom": 5.0, "centre_eV": -2.51, "lower_mark_eV": -5.6, "upper_mark_eV": -1.2}}, "shares_within_0.3_eV_of_the_valence_band_top_percent": {"C 2p": 75, "N 2p": 10, "Br 4p": 9, "O 2p": 5, "the rest": 1}, "shares_within_0.3_eV_of_the_conduction_band_bottom_percent": {"C 2p": 86, "O 2p": 7, "N 2p": 2, "the rest": 4}, "shares_of_the_highest_filled_state_percent": {"C 2p": 84, "N 2p": 7, "Br 4p": 7, "O 2p": 1, "the rest": 1}, "shares_of_the_lowest_empty_state_percent": {"C 2p": 86, "O 2p": 7, "N 2p": 2, "the rest": 4}}, "structure": {"cell": {"a": 5.576, "b": 7.186, "c": 16.148, "alpha": 89.86, "beta": 84.26, "gamma": 84.45}, "sites": [["C", "2i", -0.001, 0.201, 0.2256], ["C", "2i", 0.0234, 0.8077, 0.8605], ["C", "2i", 0.0525, 0.2222, 0.3964], ["C", "2i", 0.1142, 0.2442, 0.9923], ["C", "2i", 0.1464, 0.8583, 0.6314], ["C", "2i", 0.1494, 0.2565, 0.0822], ["C", "2i", 0.1728, 0.8683, 0.7148], ["C", "2i", 0.1699, 0.321, 0.8059], ["C", "2i", 0.2014, 0.281, 0.2536], ["C", "2i", 0.223, 0.2904, 0.34], ["C", "2i", 0.2177, 0.3343, 0.72], ["C", "2i", 0.3508, 0.335, 0.1103], ["C", "2i", 0.3515, 0.244, 0.8529], ["C", "2i", 0.3739, 0.3483, 0.1937], ["C", "2i", 0.3743, 0.8087, 0.2724], ["C", "2i", 0.4218, 0.821, 0.1868], ["C", "2i", 0.4442, 0.2696, 0.6819], ["H", "2i", -0.0055, 0.373, 0.8359], ["H", "2i", 0.0705, 0.2299, 0.4625], ["H", "2i", 0.0789, 0.3966, 0.6834], ["H", "2i", 0.1769, 0.868, 0.8822], ["H", "2i", 0.1988, 0.8606, 0.3027], ["H", "2i", 0.2784, 0.914, 0.5865], ["H", "2i", 0.3256, 0.9295, 0.7363], ["H", "2i", 0.2803, 0.8783, 0.1499], ["H", "2i", 0.3764, 0.3524, 0.3608], ["H", "2i", 0.4858, 0.3901, 0.0663], ["H", "2i", 0.4824, 0.2215, 0.9665], ["H", "2i", 0.526, 0.4112, 0.2148], ["O", "2i", 0.087, 0.7602, 0.0324], ["N", "2i", 0.3242, 0.2377, 0.9401], ["Br", "2i", 0.5085, 0.2882, 0.5645]], "relaxed_in": "r²SCAN+rVV10", "starting_structure": "a measured one from the Crystallography Open Database"}, "ground_state": {"method": "r²SCAN+rVV10", "program": "our DFT code", "energy_above_hull_meV_per_atom": 212, "magnetic_order": "none"}, "notes_on_the_results": {"notes": ["What a shell has below the lowest energy that is counted, as in the 2s bands of N, O and F, is left out, so its count can be short. That limit may run through a band here, so the marks and centres of H 1s and N 2p may depend on it.", "The remaining notes are on the crystal's structure and ground state.", "Its volume ends 7% smaller and its cell's b ends 6% shorter than in the measured structure from which it began. The calculation leaves out thermal and zero-point expansion."]}, "run_times": {"this_property": ["Our DFT code, r²SCAN+rVV10 single point with density of states (64 atoms, 60 k-points, 320-point k-mesh for the density of states): 2.4 min on 16 vCPUs (AMD EPYC)."]}}